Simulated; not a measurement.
{"formula": "CrSBr", "space_group": "Pmmn", "property": "phonon spectrum", "method": {"name": "harmonic phonons by finite displacements in r²SCAN+rVV10", "program": "The DFT code for the forces and phonopy 4.13 for the interpolation, with our own scripts for the force constants and sums", "known_error": "In our tests of r²SCAN on magnetic insulators, mostly with a U, the highest optical frequency at Γ, without any longitudinal shift, was typically 1% from the measured one and at worst 35% (17 crystals), and the entropy, which lacks the spins' part, up to 22% too low (4)."}, "notes": ["The force constants are from frozen waves at 8 distinct wavevectors, on a superlattice that is at least 7 Å across.", "The LO–TO splitting is from Born charges and ε∞ found by perturbation theory with PBEsol+U, on the crystal as relaxed in PBEsol+U, with a U of 2.8 eV on Cr, so the longitudinal modes and the highest frequency are less sure than the rest.", "The sums over the modes are given whether or not the crystal survives to each temperature, and leave out anharmonicity, thermal expansion and the spins' part.", "An instability between the calculated wavevectors could be missed, as could a weak one to a uniform strain.", "The Debye temperature is that of a Debye spectrum with the same mean frequency, and can lie far from the usual one, which rests on the sound waves.", "The dispersion's lines are in the reciprocal axes of the conventional cell, and run from Γ up to the wave that doubles the primitive cell. A point with * is interpolated, which is least sure for the lowest branches, and can make a real mode imaginary. At ζ = 0 the longitudinal modes have their shift for that direction. On a superlattice under 10 Å across, a low mode with * can be off by half or more, as one was in our test of HfVGe. Here the interpolation may well make the lowest modes too soft.", "A negative frequency is an imaginary one.", "Wavevectors q are in the reciprocal axes of the conventional cell.", "The remaining notes are on the crystal's structure and ground state.", "Without a U, the gap in r²SCAN+rVV10 of a compound with moments on an open d shell can be several times too narrow.", "r²SCAN+rVV10 can choose the wrong magnetic order, or give one to a crystal that really has none."], "caution": "Some of these results are doubtful; see the notes after them.", "values": {"has_imaginary_modes": false, "highest_frequency_cm-1": 369, "optical_frequencies_at_gamma_cm-1": [72, 90, 96, 124, 173, 195, 197, 221, 255, 302, 312, 313, 340, 353, 362], "frequencies_at_zone_boundary_cm-1": {"q = (0, 0, 1/2)": [30, 32, 35, 57, 89, 96, 114, 176, 193, 196, 230, 254, 302, 312, 313, 339, 362, 362], "q = (0, 1/2, 1/2)": [43, 43, 82, 82, 98, 98, 187, 187, 221, 221, 252, 252, 307, 307, 338, 338, 360, 360], "q = (0, 1/2, 0)": [58, 58, 82, 82, 90, 90, 187, 187, 219, 219, 253, 253, 307, 307, 339, 339, 360, 360], "q = (1/2, 1/2, 1/2)": [64, 64, 140, 140, 144, 144, 209, 209, 221, 221, 265, 265, 294, 294, 326, 326, 357, 357], "q = (1/2, 1/2, 0)": [66, 66, 139, 139, 144, 144, 207, 207, 221, 221, 266, 266, 294, 294, 328, 328, 357, 357], "q = (1/2, 0, 0)": [68, 68, 125, 125, 150, 150, 157, 157, 211, 211, 253, 253, 307, 307, 323, 323, 331, 331], "q = (1/2, 0, 1/2)": [68, 68, 130, 130, 144, 144, 157, 157, 213, 213, 252, 252, 306, 306, 323, 323, 331, 331]}, "dispersion_cm-1": {"(ζ, 0, 0)": {"ζ = 0": [0, 0, 0, 72, 90, 96, 124, 185, 195, 197, 221, 255, 302, 313, 332, 340, 353, 362], "ζ = 1/8*": [32, 37, 69, 72, 95, 109, 123, 190, 195, 203, 219, 253, 306, 313, 333, 334, 347, 359], "ζ = 1/4*": [54, 71, 76, 111, 118, 128, 129, 187, 203, 206, 231, 247, 313, 316, 318, 332, 335, 352], "ζ = 3/8*": [64, 70, 111, 123, 135, 138, 152, 175, 206, 215, 245, 252, 307, 311, 321, 322, 331, 342], "ζ = 1/2": [68, 68, 125, 125, 150, 150, 157, 157, 211, 211, 253, 253, 307, 307, 323, 323, 331, 331]}, "(0, ζ, 0)": {"ζ = 0": [0, 0, 0, 72, 91, 96, 124, 173, 195, 197, 221, 255, 302, 312, 340, 353, 353, 362], "ζ = 1/8*": [-4, 26, 45, 73, 96, 108, 124, 174, 195, 203, 225, 251, 302, 311, 340, 349, 358, 365], "ζ = 1/4*": [27, 50, 58, 75, 94, 114, 162, 177, 194, 211, 240, 243, 303, 310, 341, 343, 362, 366], "ζ = 3/8*": [48, 60, 69, 79, 90, 104, 182, 192, 207, 216, 239, 256, 305, 309, 338, 341, 361, 363], "ζ = 1/2": [58, 58, 82, 82, 90, 90, 187, 187, 219, 219, 253, 253, 307, 307, 339, 339, 360, 360]}, "(0, 0, ζ)": {"ζ = 0": [0, 0, 0, 72, 90, 96, 124, 173, 195, 197, 226, 255, 302, 312, 313, 340, 358, 362], "ζ = 1/8*": [10, 11, 13, 70, 91, 95, 123, 173, 195, 197, 227, 255, 302, 312, 313, 340, 359, 362], "ζ = 1/4*": [20, 20, 24, 65, 93, 93, 119, 174, 194, 197, 228, 255, 302, 312, 313, 339, 360, 362], "ζ = 3/8*": [27, 28, 32, 60, 90, 95, 116, 176, 193, 196, 229, 254, 302, 312, 313, 339, 362, 362], "ζ = 1/2": [30, 32, 35, 57, 89, 96, 114, 176, 193, 196, 230, 254, 302, 312, 313, 339, 362, 362]}}, "density_of_states": {"bin_width_cm-1": 20, "percent_of_modes": [0, 1, 3, 9, 4, 6, 7, 5, 2, 8, 7, 7, 7, 1, 1, 11, 10, 8, 2]}, "mean_frequency_cm-1": 212, "mean_frequency_by_element_cm-1": {"Cr": 236, "S": 281, "Br": 120}, "debye_temperature_of_the_mean_frequency_K": 407, "widest_gap_cm-1": 28, "branch_groups": [{"branches": 12, "range_cm-1": [0, 266], "kinetic_energy_percent": {"Br": 49, "Cr": 32, "S": 19}}, {"branches": 6, "range_cm-1": [294, 369], "kinetic_energy_percent": {"S": 62, "Cr": 37}}], "zero_point_energy_meV_per_atom": 39.5, "vibrational_free_energy_meV_per_atom": {"50 K": 39, "100 K": 36, "200 K": 20, "298 K": -6, "600 K": -127, "1000 K": -346}, "vibrational_entropy_J_per_K_mol_atoms": {"50 K": 3.2, "100 K": 9.4, "200 K": 20.9, "298 K": 29.5, "600 K": 46.0, "1000 K": 58.5}, "isochoric_heat_capacity_J_per_K_mol_atoms": {"50 K": 5.6, "100 K": 12.8, "200 K": 20.1, "298 K": 22.5, "600 K": 24.3, "1000 K": 24.7}, "isochoric_specific_heat_at_298_K_J_per_g_K": 0.412, "mean_on_site_force_constant_N_per_m": {"Cr": 192, "S": 160, "Br": 85}, "rms_displacement_along_one_axis_at_298_K_Å": null, "rms_displacement_along_one_axis_at_0_K_Å": null, "rms_displacement_by_axis_at_298_K_Å": null}, "measured": ["Measured: Debye temperature 245 K (single crystal, calorimetric, T^3 term of specific heat).", "Measured: highest zone-centre phonon 367.5 cm⁻¹ (orthorhombic layered, single crystal, Raman scattering)."], "structure": {"origin_choice": 2, "cell": {"a": 3.527, "b": 4.744, "c": 7.961}, "sites": [["Cr", "2a", 0.25, 0.25, 0.1268], ["S", "2b", 0.25, 0.75, 0.0757], ["Br", "2b", 0.25, 0.75, 0.6498]], "relaxed_in": "r²SCAN+rVV10", "starting_structure": "a calculated one from the Materials Project"}, "ground_state": {"method": "r²SCAN+rVV10", "program": "dft", "energy_above_hull_meV_per_atom": 0, "magnetic_order": "ferromagnetic", "kind_of_order_is_decided_in_this_method": false}, "notes_on_the_results": {"notes": ["No mode is imaginary at the wavevectors that were calculated. Between them the interpolation dips to 9i cm⁻¹ in a few modes, which is probably its own error. Calculated directly at q = (0, 1/4, 1/2), where it gave 9i, the lowest mode is 22 cm⁻¹.", "The optical frequencies at Γ are without the shift of the longitudinal modes, which takes none above the highest.", "The zone's boundary is listed only where a wave doubles the cell. The softest mode there has 45% of its kinetic energy on Br, 34% on Cr and 21% on S, and moves the atoms mostly along a.", "The displacements are unsettled and may be far off, and the sums at 50 to 200 K are less sure than the rest, since they rest on the longest waves, which the interpolation makes too soft.", "The forces are those of its calculated ferromagnetic order at 0 K.", "The remaining notes are on the crystal's structure and ground state.", "The magnetic order is undecided, since the lowest states are too close to rank with confidence.", "The gap depends on the order: in r²SCAN+rVV10 and on the same k-points, another state, with opposed spins and no net moment, has a gap that is 0.17 eV wider."]}, "run_times": {"this_property": ["r²SCAN+rVV10 single point, 2 runs (6 atoms, spin-polarised): 22 s (384 k-points) and 27 s (432 k-points) on 4 vCPUs (AMD EPYC).", "r²SCAN+rVV10 single point, 30 runs (spin-polarised): from 16 s (6 atoms, 384 k-points) to 75 s (24 atoms, 108 k-points) on 16 vCPUs (AMD EPYC), summing to 17 min.", "PBEsol+U single point, 2 runs (6 atoms, spin-polarised): 8 s (105 k-points) and 17 s (320 k-points) on 4 vCPUs (AMD EPYC).", "PBEsol+U relaxation (6 atoms, 140 k-points, spin-polarised, 7 steps): 23 s on 4 vCPUs (AMD EPYC).", "PBEsol+U relaxation (6 atoms, 288 k-points, spin-polarised, 3 steps): 9 s on 16 vCPUs (AMD EPYC).", "PBEsol+U single point with band energies, 3 runs (6 atoms, 288 k-points, spin-polarised): from 13 s (bands at 7 k-points) to 21 s (bands at 182 k-points) on 4 vCPUs (AMD EPYC), summing to 50 s.", "PBEsol+U DFPT permittivity and Born charges with their ground state (6 atoms, 288 k-points, 760-point k-mesh for the density and further k-points of its own for the field's response, spin-polarised): 61 s on 16 vCPUs (AMD EPYC).", "phonopy, phonon spectrum and thermal properties from given force constants (6 atoms): 3 s on 4 vCPUs (AMD EPYC).", "phonopy, phonon density of states from given force constants (6 atoms): 2 s on 4 vCPUs (AMD EPYC).", "phonopy, phonon dispersion from given force constants (6 atoms): 3 s on 4 vCPUs (AMD EPYC).", "Together these used 5.0 vCPU-hours."]}}